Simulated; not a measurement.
{"formula": "CuSeO3", "space_group": "P2_1/m", "property": "magnetic ordering temperature, exchange couplings and magnons", "method": {"name": "r²SCAN+U+rVV10 (U = 3 eV on Cu) fit to collinear orders' energies, with a classical Monte Carlo", "program": "The DFT code and UppASD 6.0.2", "known_error": "Our tests had too few crystals with such spins to give its error."}, "notes": ["The couplings are from the energies of collinear orders, with the relaxed crystal held. 21 runs were made, in cells of up to 20 atoms. The k-meshes have 36 to 72 points.", "The magnons are from linear spin-wave theory without anisotropy.", "Without a U, this fit gave KCuF₃ five times its measured temperature, so with spins on Cu its temperatures may be far too high.", "The Curie–Weiss temperature is much rougher than an ordering temperature, and can have the wrong sign where couplings compete.", "A coupling's neighbours are the number of such pairs that an atom of its first site has, on average.", "With the same couplings, quantum spins S would have mean-field and Curie–Weiss temperatures (S + 1)/S times as large as these classical ones.", "With a U the couplings and magnons may still be too strong. Classical spins order too low, which can hide that in the temperature.", "The remaining notes are on the crystal's structure and ground state.", "In our tests on ten oxides and oxychlorides of divalent Cu, the gap in r²SCAN with a U missed measured ones by 0.4 eV on average, and was from 1.0 too narrow to 0.4 too wide.", "r²SCAN+U+rVV10 can choose the wrong magnetic order, or give one to a crystal that really has none."], "structure": {"cell": {"a": 3.591, "b": 6.045, "c": 6.432, "beta": 101.04}, "sites": [["Cu", "2a", 0, 0, 0], ["Se", "2e", 0.4099, 0.25, 0.6779], ["O", "2e", 0.3184, 0.25, 0.9431], ["O", "4f", 0.2964, 0.5275, 0.2827]], "relaxed_in": "r²SCAN+U+rVV10 (U = 3 eV on Cu)", "starting_structure": "a calculated one from the Alexandria database"}, "values": {"neel_temperature_K": 35, "mean_field_temperature_K": 52, "curie_weiss_temperature_K": 38, "model_keeps_the_order": true, "magnon_bandwidth_meV": 53, "fastest_magnon_speed_km_per_s": 4.5, "slowest_magnon_speed_km_per_s": 2.4, "mean_spins_with_what_they_induce_μB": {"Cu": 1.0}, "chief_couplings": [{"pair": "Cu–Cu", "distance_Å": 3.02, "neighbours": 2, "spins": "parallel", "J_meV": 4.27}, {"pair": "Cu–Cu", "distance_Å": 3.59, "neighbours": 2, "spins": "parallel", "J_meV": -0.27}, {"pair": "Cu–Cu", "distance_Å": 4.69, "neighbours": 4, "spins": "parallel", "J_meV": 0.91}, {"pair": "Cu–Cu", "distance_Å": 6.74, "neighbours": 2, "spins": "opposed", "J_meV": -0.85}, {"pair": "Cu–Cu", "distance_Å": 7.39, "neighbours": 4, "spins": "opposed", "J_meV": -0.06}]}, "measured": ["Measured on CuSeO3 (P21/c): Néel temperature 8 K (by magnetic susceptibility, on a single crystal)."], "ground_state": {"method": "r²SCAN+U+rVV10", "program": "dft", "energy_above_hull_meV_per_atom": 40, "magnetic_order": "antiferromagnetic"}, "notes_on_the_results": {"notes": ["They are fitted to E = −Σ J e·e over pairs of unit vectors, so a positive J favours parallel spins. There are 9 couplings, out to 7.4 Å, which take in those of longer bonds. Of the couplings, 4 are too small to tell from none, and taken as none. The fit has no separate term for 2 bonds within that reach, the shortest at 7.03 Å, so their couplings are either missing or taken in by others. The fit misses the energies by 0.08 meV per spin, where those energies span 14 meV per spin.", "All of one atom's couplings add up to: Cu +13.6 meV. In such a sum each counts as positive where it favours this order. In the model, parallel spins lie 1.9 meV per spin above this order, with the structure held.", "In the model this order is stable against every small turn, so no spiral, canting or other order lies lower.", "The remaining notes are on the crystal's structure and ground state.", "The crystal lies 40 meV per atom above another structure of this formula, one from the Materials Project in space group Pbca."]}, "run_times": {"this_property": ["r²SCAN+U+rVV10 single point, 19 runs (20 atoms, 36 k-points, spin-polarised): 5 to 25 s each on 16 vCPUs, summing to 3.9 min.", "r²SCAN+U+rVV10 single point, 2 runs (10 atoms, 72 k-points, spin-polarised): 30 to 39 s each on 4 vCPUs (Intel Xeon).", "UppASD, classical Heisenberg Monte Carlo temperature scan with the model's ground state and spin waves (4 spins and 28 couplings per cell, supercells of some thousands of spins): 13 s on 16 vCPUs (Intel Xeon).", "Together these used 71 vCPU-minutes."]}}